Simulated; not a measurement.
{"formula": "MnSn2S4", "space_group": "Cmmm", "property": "orbital make-up of the electronic states", "method": {"name": "r²SCAN, with Löwdin's projections of the states", "program": "our DFT code", "known_error": "In our tests on 61 crystals, our DFT code and VASP agreed within 0.05 eV on a centre and 1 point on a share nine times in ten, but another choice of orbitals often changes a share by 10 to 60% of itself, and typically moves a centre by 0.1 eV, or by 0.3 for an early metal's d and 0.7 for a metal's p."}, "notes": ["Our DFT code projects the states on free atoms' orbitals, made orthogonal by Löwdin's method, and our own script averages over energy, so counts and shares are approximate.", "A shell's centre is the mean energy of the middle 80% of its filled states, over all its element's atoms, and its marks are the means around their 10% and 90% points. Its count includes its share of the bonds, so a formally empty shell has one too.", "Energies are from the Fermi level, and states are counted down to −12 eV, or −17 for Sn 5s, Sn 5p and S 3p. A shell may have gaps between its marks, so its centre is a mean and needn't be a level. Weight in a distant band can pull a mark far out, and the centre too.", "Densities of states are of both spins, and are converged to about 5%, except beside narrow peaks and in dips. Those at the Fermi level are averaged over about 0.1 eV, so beside a steep edge they take in its tail.", "The rest of the states lies in shells that aren't named, such as most elements' outer s, or in no orbital, as between the atoms. Most metals' empty p shells aren't projected on, so their neighbours' counts and shares take in part of that weight.", "These states are calculated without spin–orbit coupling, which would split Sn 5p.", "The remaining notes are on the crystal's structure and ground state.", "Without a U, r²SCAN can turn an insulating sulfide or selenide with moments into a metal, as r²SCAN did GaV₄S₈ in our tests, though most such metals had no gap in HSE06 either.", "r²SCAN can give a metal moments that are too large, or that the real one lacks, and can choose the wrong order."], "structure": {"cell": {"a": 7.906, "b": 10.501, "c": 3.793}, "sites": [["Mn", "2a", 0, 0, 0], ["Sn", "4f", 0.25, 0.25, 0.5], ["S", "4h", 0.218, 0, 0.5], ["S", "4i", 0, 0.2473, 0]], "relaxed_in": "r²SCAN", "starting_structure": "a calculated one from the Alexandria database"}, "values": {"filled_shells": {"Mn 3d": {"electrons_per_atom": 5.2, "centre_eV": -3.04, "lower_mark_eV": -4.3, "upper_mark_eV": -1.0}, "Sn 5s": {"electrons_per_atom": 1.6, "centre_eV": -6.64, "lower_mark_eV": -12.2, "upper_mark_eV": -0.9}, "Sn 5p": {"electrons_per_atom": 1.8, "centre_eV": null, "lower_mark_eV": null, "upper_mark_eV": -1.7}, "S 3p": {"electrons_per_atom": 4.7, "centre_eV": -3.29, "lower_mark_eV": -6.2, "upper_mark_eV": -1.1}}, "states_at_the_fermi_level_per_eV_per_atom": 0.45, "mean_states_per_eV_per_atom_in_ranges_from_the_fermi_level": {"−1.5 to 0 eV": 0.36, "−0.3 to 0 eV": 0.55, "0 to 0.3 eV": 0.38, "0 to 1.5 eV": 0.2}, "shares_at_the_fermi_level_percent": {"S 3p": 55, "Mn 3d": 18, "Sn 5s": 13, "Sn 5p": 9, "the rest": 5}, "states_at_the_fermi_level_per_eV_per_atom_of_its_element": {"Mn 3d": 0.57, "Sn 5s": 0.21, "Sn 5p": 0.14, "S 3p": 0.43}}, "ground_state": {"method": "r²SCAN", "program": "our DFT code", "energy_above_hull_meV_per_atom": 125, "magnetic_order": "antiferromagnetic"}, "notes_on_the_results": {"notes": ["Part of Sn 5p lies far down, among the s bands, which pull its lower mark down to −13.6 eV, and can pull its centre too, which comes out at −6.21 eV, so neither is given as a value.", "Within 1.5 eV of the Fermi level the density of states, per eV and atom and averaged over about 0.1 eV, is highest (0.59) at −0.20 eV. It stays above half of that from −0.72 to +0.42 eV. Within 1.5 eV of the Fermi level it is lowest (0.043) at +1.30 eV."]}, "run_times": {"this_property": ["Our DFT code, r²SCAN single point with density of states (14 atoms, 180 k-points, 1,089-point k-mesh for the density of states, spin-polarised): 41 s on 16 vCPUs (AMD EPYC)."]}}